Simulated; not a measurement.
{"formula": "KHoP4O12", "space_group": "C2/c", "property": "surface energy and band edges", "of": {"face": "(1 1 -2)", "termination": "O (out of PO2), with half a plane of O at 0.27 Å, half a plane of O at 1.20 Å, PO at 1.40 Å, PO (out of PO2) at 1.61 Å and KPO5 at 2.17 Å beneath it as cut"}, "method": {"name": "r²SCAN on a slab", "program": "our DFT code"}, "notes": ["The cut isn't flat, but goes round some atoms.", "The cut breaks 7.9 K–O (2.90 to 3.35 Å) and 5.9 Ho–O (2.31 to 2.37 Å) bonds per nm², for the two new faces together.", "The slab is bare and stoichiometric. A learned potential (PET-OMat) chose its cut and starting positions, from which r²SCAN relaxed it, with its middle held.", "The remaining notes are on the crystal's structure and ground state.", "Ho is calculated as trivalent, with its 4f electrons held in the core, so their moment and levels are left out. Its PAW file is pslibrary's, regenerated with an added f projector that was set by agreement with VASP.", "The gap in r²SCAN is usually too narrow, but the 4f levels that are left out, above all Pr's and Tb's, can really lie inside a wide gap, and make the real one narrower still."], "caution": "Some of these results are doubtful; see the notes after them.", "values": {"surface_energy_J_per_m2": null, "ionisation_energy_eV": null, "electron_affinity_eV": null}, "structure": {"cell": {"a": 7.796, "b": 12.299, "c": 10.398, "beta": 111.1}, "sites": [["K", "4e", 0, 0.1837, 0.25], ["Ho", "4e", 0, 0.8809, 0.25], ["P", "8f", 0.0427, 0.3282, 0.9972], ["P", "8f", 0.2198, 0.4766, 0.4395], ["O", "8f", 0.0561, 0.2414, 0.6018], ["O", "8f", 0.0676, 0.429, 0.91], ["O", "8f", 0.0995, 0.3702, 0.4334], ["O", "8f", 0.1444, 0.01, 0.4176], ["O", "8f", 0.2135, 0.3003, 0.1149], ["O", "8f", 0.2195, 0.0289, 0.6796]], "relaxed_in": "r²SCAN", "starting_structure": "a calculated one from the Materials Project", "slab": {"atoms": 108, "thickness_A": 13.7, "surface_cell": {"a": 7.28, "b": 13.97, "gamma": 93.8}}}, "ground_state": {"method": "r²SCAN", "program": "our DFT code", "energy_above_hull_meV_per_atom": 0, "magnetic_order_without_4f_moments": "none"}, "notes_on_the_results": {"notes": ["More than 3.5 Å below the face, neighbouring atoms move 0.5 Å against each other as the slab relaxes, so it may no longer be a piece of this crystal. So its figures are unreliable, and none is given as a value."], "on_the_method": {"known_error": "None applies, since it gives no value."}}, "run_times": {"this_property": ["The learned potential PET-OMat, first guess at the structure, which DFT may not use (36 atoms): 11 s on 4 vCPUs (Intel Xeon).", "The learned potential PET-OMat, screening and relaxations of candidate slabs, 4 runs: from 3.7 min (at most 128 atoms, 1 face) to 16 min (at most 128 atoms, 12 faces) on 16 vCPUs, summing to 32 min.", "Our DFT code, r²SCAN relaxation in a fixed cell, 4 runs (6 k-points, cell with vacuum): from 50 s (72 atoms, 8 steps) to 1.7 min (108 atoms, 9 steps) on 16 vCPUs (Intel Xeon), summing to 5.2 min.", "Our DFT code, r²SCAN single point, 6 runs: from 21 s (72 atoms, 4 k-points, cell with vacuum) to 74 s (108 atoms, 6 k-points, cell with vacuum) on 16 vCPUs (Intel Xeon), summing to 3.5 min.", "Our DFT code, r²SCAN single point, 2 runs (36 atoms, 24 k-points): 30 to 31 s each on 4 vCPUs (Intel Xeon).", "Our DFT code, r²SCAN single point with band energies (108 atoms, 6 k-points, bands at 17 k-points, cell with vacuum): 1.8 min on 16 vCPUs (Intel Xeon).", "Our DFT code, r²SCAN single point with band energies, 2 runs (36 atoms, bands at 1 k-point): 17 s (12 k-points) and 18 s (18 k-points) on 4 vCPUs (Intel Xeon).", "Our DFT code, HSE06 single point with band energies (36 atoms, 12 k-points, bands at 2 k-points): 2.7 min on 16 vCPUs (Intel Xeon).", "Our DFT code, HSE06 single point (72 atoms, 4 k-points, cell with vacuum): 15 min on 16 vCPUs (AMD EPYC).", "Together these used 16 vCPU-hours.", "These runs were for 3 cuts of its faces together."]}}